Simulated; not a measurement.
{"formula": "EuSn3", "space_group": "Pm-3m", "property": "surface energy and work function", "of": {"face": "(1 1 0)", "termination": "half a plane of Sn, with EuSn at 1.68 Å beneath it as cut"}, "method": {"name": "r²SCAN on a slab", "program": "dft", "known_error": "In our r²SCAN tests on four faces of Fe and Ni, work functions were 0.25 to 1.0 eV too low, and Fe's mean surface energy matched measurement; other magnets' are untested."}, "notes": ["The slab was started in the crystal's magnetic order, and no other was tried at the face.", "The surface stress is rough: in our test on one face of a metal, it went from 0.8 to 1.9 N/m with the mesh and the thickness.", "The moments are sizes, for each element's outermost atoms, however deep those lie. Each is within a sphere whose radius is about 0.4 of its atom's shortest bond, so a change in that bond at the face changes the value by that alone.", "The cut leaves half of one plane on each side, and a face that ends in a whole plane can have very different values.", "The cut breaks 18.8 Eu–Sn (3.36 Å) and 18.8 Sn–Sn (3.36 Å) bonds per nm², for the two new faces together.", "The slab is bare and stoichiometric. A learned potential (PET-OMat) chose its cut and starting positions, from which r²SCAN relaxed it. A reconstruction may have been missed, and no other thickness was tried.", "The values leave out spin–orbit coupling.", "The remaining notes are on the crystal's structure and ground state.", "r²SCAN puts Eu's filled 4f levels too high, which narrows the gap of a compound of divalent Eu or closes it, and its volume can be 5% too small.", "r²SCAN can choose the wrong magnetic order in a metal."], "caution": "The crystal's structure or ground state is in some doubt; see the notes after the results.", "structure": {"cell": {"a": 4.756}, "sites": [["Eu", "1a", 0, 0, 0], ["Sn", "3c", 0, 0.5, 0.5]], "relaxed_in": "r²SCAN", "starting_structure": "a calculated one from the Materials Project", "slab": {"atoms": 32, "thickness_A": 13.5, "surface_cell": {"a": 6.73, "b": 9.51, "gamma": 90.0}}}, "values": {"surface_energy_J_per_m2": 0.63, "work_function_eV": 3.75, "tensile_surface_stress_averaged_over_directions_N_per_m": 0.3, "outer_atoms_move_out_from_slab_middle_A": {"Sn": -0.22}, "moment_within_spheres_of_topmost_atoms_μB": {"Eu": 6.87}, "their_moment_within_spheres_in_the_crystal_μB": {"Eu": 6.83}}, "ground_state": {"method": "r²SCAN", "program": "dft", "energy_above_hull_meV_per_atom": 0, "magnetic_order": "antiferromagnetic"}, "notes_on_the_results": {"notes": ["Another cut of this face gives 0.63 J/m², as the mean of its two sides.", "The remaining notes are on the crystal's structure and ground state.", "Learned potentials relaxed some other structures of this formula and put them higher, and DFT didn't calculate them, so one may still be lower."]}, "run_times": {"this_property": ["The learned potential PET-OMat, first guess at the structure, which DFT may not use (8 atoms): 9 s on 4 vCPUs (Intel Xeon).", "The learned potential PET-OMat, screening and relaxations of candidate slabs, 3 runs (at most 96 atoms): from 29 s (1 face) to 73 s (9 faces) on 16 vCPUs (AMD EPYC), summing to 2.2 min.", "r²SCAN relaxation in a fixed cell, 5 runs (spin-polarised, cell with vacuum): from 55 s (32 atoms, 24 k-points, 5 steps) to 3.1 min (32 atoms, 36 k-points, 6 steps) on 16 vCPUs, summing to 8.8 min.", "r²SCAN single point, 9 runs (spin-polarised): from 28 s (8 atoms, 1,008 k-points) to 2.9 min (32 atoms, 54 k-points, cell with vacuum) on 16 vCPUs, summing to 11 min.", "Together these used 5.8 vCPU-hours.", "These runs were for 5 cuts of its faces together."]}}